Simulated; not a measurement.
{"series": "The coherent twin boundary on (1 1 1) in fcc Ir, by normal strain", "what_changes": "the normal strain", "about": "These values are gathered from the members' own records, and the series may have further members that aren't given here. A pair of members is compared in the methods that have both. The methods disagree on it if two put it in opposite orders, each by more than any stated margin, and it's otherwise too close to tell if one is within that margin. Signs are counted likewise. A percentage is null where the mean size is within the margin. Agreement between methods doesn't show that they're right.", "quantities": [{"quantity": "the fault's energy, in mJ/m²", "methods_and_checks": [{"for": ["−3% of normal strain", "+3% of normal strain"], "about": "r²SCAN relaxed a member in the DFT code, with plane waves and PAW, and any other functional is a single point on that structure, scaled to its own volume but for HSE06 and TASK. The strain lies along the normal, with the plane's lattice held. Every functional's energy is at r²SCAN's constant normal stress, and counts the work done against that, which is most of the strain's effect, so their agreement on it says little. Against measured intrinsic faults in eight fcc metals, three of them from compilations, the median error was 7% (11 mJ/m²) in r²SCAN, 9% in PBEsol and 21% in RPBE. Other stackings weren't checked, nor any hcp metal but Co. The effect of strain or of carriers hasn't been checked against measurements."}, {"for": ["none"], "about": "r²SCAN relaxed a member in the DFT code, with plane waves and PAW, and any other functional is a single point on that structure, scaled to its own volume but for HSE06 and TASK. Against measured intrinsic faults in eight fcc metals, three of them from compilations, the median error was 7% (11 mJ/m²) in r²SCAN, 9% in PBEsol and 21% in RPBE. Other stackings weren't checked, nor any hcp metal but Co."}], "members": [{"member": "−3% of normal strain", "r2SCAN": 201.0, "PBEsol": 179.0, "RPBE": 164.0, "LDA": 186.0}, {"member": "none", "r2SCAN": 203.0, "PBEsol": 181.0, "RPBE": 167.0, "LDA": 187.0}, {"member": "+3% of normal strain", "r2SCAN": 186.0, "PBEsol": 165.0, "RPBE": 149.0, "LDA": 171.0}], "agreement": {"margin": 2.0, "all methods": {"on_each_member's_sign": {"agree": 3, "disagree": 0}, "on_each_pair's_order": {"agree": 2, "disagree": 0, "too_close_to_tell": 1}}, "PBEsol against r2SCAN": {"on_each_member's_sign": {"agree": 3, "disagree": 0}, "on_each_pair's_order": {"agree": 2, "disagree": 0, "too_close_to_tell": 1}, "mean_difference": -21.7, "mean_absolute_difference_as_percent_of_the_mean_size": 11.0, "mean_absolute_difference_in_changes_between_members_as_percent_of_their_mean_size": 5.9}, "RPBE against r2SCAN": {"on_each_member's_sign": {"agree": 3, "disagree": 0}, "on_each_pair's_order": {"agree": 2, "disagree": 0, "too_close_to_tell": 1}, "mean_difference": -36.7, "mean_absolute_difference_as_percent_of_the_mean_size": 18.6, "mean_absolute_difference_in_changes_between_members_as_percent_of_their_mean_size": 5.9}, "LDA against r2SCAN": {"on_each_member's_sign": {"agree": 3, "disagree": 0}, "on_each_pair's_order": {"agree": 2, "disagree": 0, "too_close_to_tell": 1}, "mean_difference": -15.3, "mean_absolute_difference_as_percent_of_the_mean_size": 7.8, "mean_absolute_difference_in_changes_between_members_as_percent_of_their_mean_size": 5.9}}}]}